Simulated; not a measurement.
{"formula": "Ti2Co2IrPtZn2", "space_group": "P-4m2", "property": "plasma frequency and Fermi velocity", "method": {"name": "r²SCAN", "program": "The DFT code and BoltzTraP2 26.3.1", "known_error": "In our tests on 28 metals, its plasma frequencies missed the measured ones by 13% in the median and were mostly too high, most of all in the magnets Fe and FeSn, at 1.7 and 2.6 times the measured."}, "notes": ["BoltzTraP2 interpolated the bands from 175 irreducible k-points. The sums over the Fermi surface are at 300 K, without spin–orbit coupling, averaged over magnetic domains. The plasma frequency is Drude's, unscreened. All electrons are taken to have one mean free path λ, which isn't calculated. Correlations that make electrons heavier are left out.", "These are the figures of the magnetic order that is given, and can change much with that order.", "The remaining notes are on the crystal's structure and ground state.", "r²SCAN can give a metal moments that are too large, or that the real one lacks, and can choose the wrong order."], "values": {"plasma_frequency_eV": 3.45, "rms_fermi_velocity_1e5_m_per_s": 4.54, "resistivity_times_mean_free_path_1e-16_ohm_m2": 19.8, "lowest_plasma_frequency_eV": 3.41, "highest_plasma_frequency_eV": 3.53, "resistivity_times_mean_free_path_along_best_axis_1e-16_ohm_m2": 19.5, "resistivity_times_mean_free_path_along_worst_axis_1e-16_ohm_m2": 19.9}, "structure": {"cell": {"a": 4.24, "c": 6.014}, "sites": [["Ti", "2g", 0, 0.5, 0.2441], ["Co", "1a", 0, 0, 0], ["Co", "1c", 0.5, 0.5, 0.5], ["Ir", "1b", 0.5, 0.5, 0], ["Pt", "1d", 0, 0, 0.5], ["Zn", "2g", 0, 0.5, 0.7505]], "relaxed_in": "r²SCAN", "starting_structure": "a calculated one from the Open Quantum Materials Database"}, "ground_state": {"method": "r²SCAN", "program": "dft", "energy_above_hull_meV_per_atom": 0, "magnetic_order": "antiferromagnetic"}, "notes_on_the_results": {"notes": ["The plasma frequency is 3.41 eV in the ab plane and 3.53 along c, with a root mean square of 3.45. On their own k-mesh, these sums have 0.30 states per eV and atom at the Fermi level.", "The resistivity times λ is 19.9 × 10⁻¹⁶ Ω m² in the ab plane and 19.5 along c, with a harmonic mean of 19.8."]}, "run_times": {"this_property": ["r²SCAN single point with band energies, 3 runs (16 atoms, 392 k-points, spin-polarised): from 53 s (bands at 75 k-points) to 2.0 min (bands at 320 k-points) on 16 vCPUs (AMD EPYC), summing to 4.0 min.", "BoltzTraP2, band interpolation and Boltzmann transport, 2 runs (16 atoms, 18 bands): 7 s (75 irreducible k-points) and 9 s (175 irreducible k-points) on 4 vCPUs (Intel Xeon).", "Together these used 66 vCPU-minutes."]}}